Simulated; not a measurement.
{"formula": "Ni5Pt", "space_group": "Amm2", "property": "magnetocrystalline anisotropy and orbital moments", "method": {"name": "r²SCAN with spin–orbit coupling, in the projected form, by second variation, summed by tetrahedra", "program": "dft", "known_error": "On 20 ferromagnetic metals in our tests, given their measured structures and orders, it had the measured easy direction for 16 and the anisotropy constant within a factor of two for 10, but another order can reverse its sign. r²SCAN has no unique form for spins that can tilt. On 60 random magnets with small cells, in the DFT code but with smearing, older PAW data and coarser k-meshes, the spin–orbit part in its multicollinear form, which we trust less, differed from the projected form's by a median of 21%, and had the other sign for 6. In the projected form, second variation came within 10% of self-consistent runs for 56 of the 58 of those that had both."}, "notes": ["The anisotropy field is 2K/M, the magnetic hardness is √(K/μ₀M²), and the bound on the energy product is for a coercivity as large as that field.", "With so heavy an element, second variation can be a third off a self-consistent result.", "The anisotropy is for 0 K, and includes the dipolar energy. We haven't tested the orbital moments against measurements.", "An element's sites are numbered as they come in the structure.", "The remaining notes are on the crystal's structure and ground state.", "r²SCAN can give a metal moments that are too large, or that the real one lacks, and can choose the wrong order."], "caution": "The crystal's structure or ground state is in some doubt; see the notes after the results.", "structure": {"cell": {"a": 4.144, "b": 2.582, "c": 12.954}, "sites": [["Ni", "2a", 0, 0, 0], ["Ni", "2a", 0, 0, 0.3257], ["Ni", "2a", 0, 0, 0.6606], ["Ni", "2b", 0.5, 0, 0.2098], ["Ni", "2b", 0.5, 0, 0.5547], ["Pt", "2b", 0.5, 0, 0.8819]], "relaxed_in": "r²SCAN", "starting_structure": "a calculated one from the Alexandria database"}, "values": {"anisotropy_constant_MJ_per_m3": 1.44, "anisotropy_energy_meV_per_magnetic_atom": 0.12, "easy_axis": "c", "hard_axis": "b", "direction_is_clear_of_the_k_point_error": true, "anisotropy_field_T": 5.2, "magnetic_hardness_parameter": 1.94, "bound_on_the_energy_product_kJ_per_m3": 96, "spin_magnetisation_T": 0.69, "orbital_moments_μB": {"spins along c": {"Ni1": 0.058, "Ni2": 0.017, "Ni3": 0.06, "Ni4": 0.056, "Ni5": 0.06, "Pt": 0.087}, "spins along a": {"Ni1": 0.049, "Ni2": 0.041, "Ni3": 0.069, "Ni4": 0.042, "Ni5": 0.042, "Pt": 0.081}}}, "ground_state": {"method": "r²SCAN", "program": "dft", "energy_above_hull_meV_per_atom": 81, "magnetic_order": "ferromagnetic"}, "notes_on_the_results": {"notes": ["Spin–orbit coupling is added to the collinear state by second variation. In r²SCAN the spin moments within atomic spheres are Ni1 0.86, Ni2 0.86, Ni3 0.85, Ni4 0.82, Ni5 0.77, Pt 0.34 μB. The magnetic atoms are taken to be those of Ni1, Ni2, Ni3, Ni4 and Ni5.", "The easiest direction is c. Spins along a cost 0.124 meV per magnetic atom more, and along b, the hardest, 0.575. The barrier between the first two is K = 1.44 MJ/m³, to within about 0.23 from the k-points and how they are summed.", "In meV per magnetic atom, the energy along a less that along c is made of +0.116 from spin–orbit coupling in second variation with smearing, +0.008 from removing the smearing and +0.000 from the dipolar fields between the atoms (without a sample's shape). Half the change in each element's spin–orbit energy is Ni +0.024, Pt +0.104. That splits what two elements cause together equally between them, and would add up to the first part if second order were exact.", "Orbital moments are means over a site's atoms, projected on orthogonalised (Löwdin) atomic orbitals, in second variation, and positive where parallel to the atom's spin.", "The dipolar part is summed over the spin density of the run without spin–orbit coupling. It leaves out each atom's field on itself, taking an atom to be all the points that lie nearest to it.", "In its projected form, r²SCAN sees the spin density only along the direction that is being tested, so a tilt of the spins away from that direction has no exchange field.", "The finest k-mesh has 18,225 points. The directions' energies are summed on it by tetrahedra, which have no smearing but converge more slowly with the k-mesh. The density, the spin and orbital moments and the elements' shares have a Gaussian smearing of 0.1 eV. The PAW data and the cutoff, of 627 eV, are the defaults of the DFT code.", "The remaining notes are on the crystal's structure and ground state.", "Another structure of this formula, one from Alexandria in space group Cmmm, lies 73 meV per atom below the crystal."]}, "run_times": {"this_property": ["r²SCAN single point (6 atoms, 675 k-points, spin-polarised): 71 s on 4 vCPUs (Intel Xeon).", "NumPy and SciPy, dipolar sum over the spin density: 3 s on 4 vCPUs (Intel Xeon).", "r²SCAN single point with force-theorem magnetic anisotropy, continued from the converged state, 2 runs (6 atoms, 675 k-points, spin-polarised): 7.2 min (5,400-point k-mesh for the non-self-consistent bands) and 15 min (18,225-point k-mesh for the non-self-consistent bands) on 4 vCPUs (Intel Xeon).", "Together these used 93 vCPU-minutes."]}}